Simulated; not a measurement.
{"formula": "K3Co2PaO6", "space_group": "C2/m", "property": "refractive index and optical absorption", "method": {"name": "r²SCAN+U by independent particles, moved to HSE06's gap, without excitons, local fields, phonons or spin–orbit coupling", "program": "dft", "known_error": "We have no test on magnets, and in our tests on 54 other crystals with direct gaps over 1.2 eV, it missed the refractive index measured below the gap by 3% on average."}, "notes": ["In a magnet one shift for all transitions is crude, and those within an ion's own shell, which colour many such crystals, are missing. If p, d or f levels of Pa form a band edge, spin–orbit coupling mixes them, which can brighten a weak or forbidden transition, though not one that parity forbids, and can shrink the spread between polarisations. r²SCAN+U misplaces the f levels of Pa, so the transitions from or to them are unreliable.", "Spin–orbit coupling, which is left out, narrows the band gap by an estimated 0.08 eV, and may move the onsets by as much.", "The onsets share the error of HSE06's gap. In our tests on 44 magnetic insulators of 3d metals, HSE06 missed the measured gap, mostly an edge of absorption, by 0.7 eV on average, and was usually too wide.", "Coordinates of k are in the reciprocal axes of the conventional cell.", "The remaining notes are on the crystal's structure and ground state.", "Few compounds of Pa have been made, so a missing competing phase is likelier than usual.", "In our tests on oxides, the gap in r²SCAN with a U missed measured ones by 0.5 eV on average, and was about as often too wide as too narrow.", "r²SCAN+U can choose the wrong magnetic order, or give one to a crystal that really has none."], "caution": "The crystal's structure or ground state is in some doubt; see the notes after the results.", "structure": {"cell": {"a": 5.63, "b": 9.788, "c": 6.415, "beta": 106.66}, "sites": [["K", "2a", 0, 0, 0], ["K", "4g", 0, 0.3238, 0], ["Co", "4h", 0, 0.1665, 0.5], ["Pa", "2d", 0, 0.5, 0.5], ["O", "4i", 0.2298, 0, 0.6878], ["O", "8j", 0.2287, 0.3336, 0.6839]], "relaxed_in": "r²SCAN+U (U = 2.3 eV on Co)", "starting_structure": "a calculated one from the Alexandria database"}, "values": {"refractive_index_at_long_wavelengths": 1.9, "electronic_permittivity": 3.61, "refractive_index_at_589_nm": 1.94, "refractive_index_at_589_nm_by_polarisation": {"perpendicular to the ab plane": 1.87, "along b": 1.97, "along a": 1.97}, "birefringence_at_long_wavelengths": 0.085, "birefringence_at_589_nm": 0.096, "abbe_number": 35, "onset_of_direct_absorption_at_1_per_μm_eV": 4.4, "onset_above_band_gap_eV": 0.43, "onset_of_direct_absorption_at_10_per_μm_eV": 5.01, "direct_absorption_at_589_nm_per_μm": 0, "efficiency_of_an_ideal_solar_cell_0.5_μm_thick_by_direct_absorption_percent": 0.0}, "ground_state": {"method": "r²SCAN+U", "program": "dft", "energy_above_hull_meV_per_atom": 58, "magnetic_order": "ferromagnetic", "kind_of_order_is_decided_in_this_method": false}, "notes_on_the_results": {"notes": ["Every transition is moved up by 1.07 eV, which makes the least direct gap 3.97 eV, as in HSE06. That is also its band gap.", "The transition across r²SCAN+U's least direct gap, at the zone-boundary point k = (0, 0, 0.5), is forbidden or nearly so: its Kane energy 2|p|²/m is under 0.01 eV. The first transition at that point whose mean Kane energy is 1 eV or more lies 2.75 eV higher.", "Direct absorption that is under 1 per μm, but can still matter in a thick piece, begins at the least direct gap of 3.97 eV.", "Some polarisation reaches 1 per μm at 4.38 eV, and at 4.68 eV all of them do, a spread of 0.30 eV. The first polarisation lies at 6° from a and the last nearly perpendicular to the ab plane, 78° apart. In between, the strongest absorption falls back to 1.3 per μm, at 4.62 eV.", "Up to 11 eV, the mean ε₂, smoothed by 0.1 eV, has peaks of 4.3 at 7.4 eV and 3.4 at 9.3 eV.", "The remaining notes are on the crystal's structure and ground state.", "The magnetic order is undecided, since the lowest states are too close to rank with confidence."]}, "run_times": {"this_property": ["HSE06 single point with band energies (12 atoms, 45 k-points, bands at 7 k-points, spin-polarised): 1.9 min on 16 vCPUs (AMD EPYC).", "r²SCAN+U single point with independent-particle optics, 2 runs (12 atoms, 240 k-points, spin-polarised): 52 s (1 k-point for the optics, 42 empty bands) and 5.3 min (59 empty bands, k·p interpolation between the k-points) on 16 vCPUs.", "Together these used 2.1 vCPU-hours."]}}